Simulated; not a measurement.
{"formula": "SnTe2Se", "space_group": "Cmcm", "property": "optical response and colour of a metal", "method": {"name": "r²SCAN+rVV10", "program": "dft", "known_error": "In our tests on 21 metals, its reflectance near 633 nm missed the measured one by 4 percentage points in the median, but by 19 to 28 in copper, TiN and AuAl₂, and in an earlier test by 38 in VN."}, "notes": ["The spectrum is that of independent particles, without local fields or spin–orbit coupling. The free electrons' damping isn't calculated, but taken as 0.1 eV. The transitions between bands are smeared by 0.1 eV, and their lifetimes, which would smooth peaks and dips, are left out.", "A reflectance is a flat surface's at normal incidence, and the colour is that of its mirror reflection in daylight. They and ε are means over polarisations. The film is free-standing and has that mean ε, and the sunlight is AM1.5G. The sphere is far smaller than the wavelength, and a value for a range is a mean over photon energy.", "Local fields would change ε most for light polarised perpendicular to its layers.", "The lowest plasmon is taken as the first energy at which ε₁ rises through zero with an ε₂ under 2, or under 5 if that zero is sharp. The strongest peak of energy loss can lie far higher. Over 8 eV ε₁ often grazes zero, so the plasmon can be many eV wide, and another zero could have counted. Its energy hasn't been tested against measurement."], "values": {"unscreened_plasma_energy_of_free_electrons_eV": 3.7, "least_unscreened_plasma_energy_over_polarisations_eV": 1.27, "polarisation_of_plasmon_and_onset": "along c", "lowest_plasmon_eV": 16.19, "interband_onset_eV": null, "reflectance_percent": {"450 nm": 57, "550 nm": 54, "633 nm": 50, "650 nm": 51}, "permittivity_at_633_nm": {"ε1": 0.36, "ε2": 19}, "interband_ε2": {"0.5 eV": 85, "0.75 eV": 50, "1 eV": 23, "1.25 eV": 21, "1.5 eV": 20, "2 eV": 19, "3 eV": 13, "5 eV": 5.9}, "colour_CIELAB": {"L*": 78, "a*": -1, "b*": -4, "C*": 4}, "sunlight_absorbed_by_an_opaque_piece_percent": 44, "daylight_through_a_10_nm_film_percent": 22, "width_of_hyperbolic_range_eV": 0.0, "absorption_of_a_small_sphere_in_water_um2_per_um3": {"400 to 700 nm": 10, "700 to 1350 nm": 4.9}, "mean_interband_ε2_from_800_to_2500_nm": 35}, "structure": {"cell": {"a": 4.122, "b": 28.124, "c": 4.214}, "sites": [["Sn", "4c", 0, 0.1989, 0.25], ["Te", "4c", 0, 0.0813, 0.25], ["Te", "4c", 0, 0.4441, 0.25], ["Se", "4c", 0, 0.3001, 0.25]], "relaxed_in": "r²SCAN+rVV10", "starting_structure": "a calculated one from the Alexandria database"}, "ground_state": {"method": "r²SCAN+rVV10", "program": "dft", "energy_above_hull_meV_per_atom": 69, "magnetic_order": "none"}, "notes_on_the_results": {"notes": ["The free electrons' plasma energy is 3.70 eV (4.2 along a, 1.3 along b and 4.7 along c). The plasmon is given for light polarised along c, where the crystal conducts best. That polarisation's ε₁ first rises through zero at 7.46 eV, but with an ε₂ of 2.9 that is too damped to count as a plasmon. With such a loss a zero counts only if its width is under a fifth of its energy, and this one's width is 2.04 eV. The lowest zero that is sharp, or has little loss, is the plasmon at 16.19 eV. By axis, the lowest plasmons are: 7.03 eV (a zero at 1.52 eV is too damped) along a, none under 8 eV (a zero at 0.30 eV is too damped) along b and none under 8 eV (a zero at 7.46 eV is too damped) along c.", "For light polarised along c, the ε₂ of the transitions between bands is already over 1 at 0.3 eV, the lowest energy that is looked at, so no onset is given. A clear window, in which it stays under 1 just above the plasmon, is looked for only where the plasmon lies under 5 eV.", "At 633 nm, by axis, ε is −4.7 + 29i along a, 9.8 + 4.2i along b and −4.0 + 24i along c. Depending on the polarisation, it reflects 63% along a, 29% along b and 60% along c, a contrast of 33 points by the unrounded values.", "The absorption of a small sphere of it in water has no strong, clear peak between 0.5 and 5 eV, but rises to 98 μm² per μm³ by 5 eV. The sphere's plasmon needs ε₁ near −3.5 and a small ε₂.", "From 0.65 eV to 4.75 eV, ε₁ is negative for one polarisation and positive for another, and that is the widest of several such stretches. But to count as hyperbolic it has to be larger in size than ε₂ in both, and no such range is 0.05 eV wide. Within that stretch it comes nearest at 2.76 eV, where ε is −12 + 17i along a, 11 + 7.8i along b and −14 + 16i along c."]}, "run_times": {"this_property": ["r²SCAN+rVV10 single point with independent-particle optics (8 atoms, 432 k-points, 129 bands, k·p interpolation between the k-points): 53 s on 16 vCPUs (AMD EPYC)."]}}